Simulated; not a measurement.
{"series": "2 F at the O vacancy of amorphous In₂O₃ in a stack of amorphous HfO₂ on amorphous In₂O₃, by its depth at interface 1, amorphous In₂O₃ under amorphous HfO₂", "what_changes": "its depth, and with it the local bonds and strain, which differ from site to site", "about": "These values are gathered from the members' own records, and the series may have further members that aren't given here. A pair of members is compared in the methods that have both. The methods disagree on it if two put it in opposite orders, each by more than any stated margin, and it's otherwise too close to tell if one is within that margin. Signs are counted likewise. A percentage is null where the mean size is within the margin. Agreement between methods doesn't show that they're right.", "quantities": [{"quantity": "the binding energy against the free atoms or radicals, in eV, with the Fermi level at mid-gap in amorphous In₂O₃", "methods_and_checks": ["Plane-wave PAW DFT, with waves that fade out about a cutoff of 510 eV and end at 561, the one k-point (¼, ¼, ¼) and 0.01 eV of Gaussian smearing. The meta-GGA r²SCAN and the screened hybrid HSE06 each relaxed all the atoms, at a fixed lattice. The learned potential PET-MAD proposed the forms. Each defect is in its lowest held charge, and a group such as OH is whole unless a note says otherwise. A layer's band edges are calculated apart, in the same functional on a k-mesh, and lined up by the potential at its inner atoms. They are the bulk material's, and lack a thin layer's confinement, though a monolayer's are those of the lone sheet. A crystal's have r²SCAN's shift from spin–orbit coupling, which nothing else has, and a glass's lie in the tails of its bands. Against 10 measured activation energies of H₂'s reaction with dangling bonds and of the H's loss, with zero-point terms, HSE06 was 0.35 eV off on average (16% of their size). That missed our marks, but beat predicting no change between like cases. The others' mean misses were: HISS 0.36 eV (17%), r²SCAN 0.39 eV (18%). At the Si and Ge of a channel, its barriers counted from H₂ in the gas were on average 0.33 eV too low (21%), and its energies to free an H atom 0.48 eV too high (18%). Some of the measured barriers count from H₂ dissolved in the oxide, which could move that first error by 0.1 eV (6%) either way. Those are all in Si, SiGe, SiC or SiO₂, and no other material's, passivant's or step's energy was checked. r²SCAN's anharmonic X–H stretches were on average 2.6% from 12 measured ones, some of them on free surfaces. That failed our check, as it did no better between like cases than predicting no change. Against 10 measured levels of dangling bonds at Si and SiC under SiO₂, HSE06 was 0.58 eV off on average (28% of the gap). That failed our check, as it did no better between like cases than predicting no change. On Si its +1/0 levels were on average 0.31 eV too low (28%), and its 0/−1 levels 0.13 eV too high (12%). On SiC those of a C adatom over a second-layer C, which may not be the measured centre, were 2.01 eV too high (62%). Against 46 measured levels of main-group defects in bulk crystals, placed in the middle of such stacks' channels, HSE06 gave a value for 43, and was 0.13 eV off on average (7% of the gap). That missed our marks, but beat predicting no change between like cases. Against 24 measured levels of transition metals placed likewise, HSE06 was 0.18 eV off on average (13% of the gap). That passed our check. Against 9 measured levels in insulators, which are less surely assigned, HSE06 gave a value for 7, and was 0.54 eV off on average (8% of the insulator's calculated gap), mostly too low. That missed our marks, but beat predicting no change between like cases. Against 36 measured valence offsets at insulators, HSE06 was 0.73 eV off on average (36% of their size), mostly too low. That missed our marks, but beat predicting no change between like cases. HSE06's isotropic hyperfine couplings were a median of 22% from 9 measured ones. That missed our marks, but beat predicting no change between like cases."], "members": [{"member": "at a depth of 0.6 Å (O237, which was bonded to two In and one Hf)", "note": "At mid-gap HSE06 has the charge +2 when bare, and 0 with the passivant. With the passivant: In HSE06's charge +2 the stack's own anions have bonded to each other (O129–O190), which takes two holes. A level that makes such a bond may be the stack's own, and the search reaches it beside only some defects."}, {"member": "at a depth of 1.3 Å (O91, which was bonded to three In and one Hf)", "note": "At mid-gap HSE06 has the charge +2 when bare, and 0 with the passivant. Bare: In r²SCAN charge +2 lies 0.88 eV lower, by its relaxation alone, once the defect has moved to a site nearby, which isn't counted here.", "HSE06": 5.63, "HISS": 5.83, "r²SCAN": 6.97}, {"member": "at a depth of 2.4 Å (O130, which was bonded to four In)", "note": "At mid-gap HSE06 has the charge +2 when bare, and 0 with the passivant.", "HSE06": 5.96, "HISS": 6.09, "r²SCAN": 7.37}, {"member": "at a depth of 6.5 Å (O86, which was bonded to four In)", "note": "At mid-gap HSE06 has the charge +2 when bare, and 0 with the passivant. ", "HSE06": 6.52, "r²SCAN": 7.89}]}, {"quantity": "the energy that passivation takes up, in eV, with atoms exchanged with their elements and the Fermi level at mid-gap in amorphous In₂O₃", "methods_and_checks": ["Plane-wave PAW DFT, with waves that fade out about a cutoff of 510 eV and end at 561, the one k-point (¼, ¼, ¼) and 0.01 eV of Gaussian smearing. The meta-GGA r²SCAN and the screened hybrid HSE06 each relaxed all the atoms, at a fixed lattice. The learned potential PET-MAD proposed the forms. Each defect is in its lowest held charge, and a group such as OH is whole unless a note says otherwise. A layer's band edges are calculated apart, in the same functional on a k-mesh, and lined up by the potential at its inner atoms. They are the bulk material's, and lack a thin layer's confinement, though a monolayer's are those of the lone sheet. A crystal's have r²SCAN's shift from spin–orbit coupling, which nothing else has, and a glass's lie in the tails of its bands. Against 10 measured activation energies of H₂'s reaction with dangling bonds and of the H's loss, with zero-point terms, HSE06 was 0.35 eV off on average (16% of their size). That missed our marks, but beat predicting no change between like cases. The others' mean misses were: HISS 0.36 eV (17%), r²SCAN 0.39 eV (18%). At the Si and Ge of a channel, its barriers counted from H₂ in the gas were on average 0.33 eV too low (21%), and its energies to free an H atom 0.48 eV too high (18%). Some of the measured barriers count from H₂ dissolved in the oxide, which could move that first error by 0.1 eV (6%) either way. Those are all in Si, SiGe, SiC or SiO₂, and no other material's, passivant's or step's energy was checked. r²SCAN's anharmonic X–H stretches were on average 2.6% from 12 measured ones, some of them on free surfaces. That failed our check, as it did no better between like cases than predicting no change. Against 10 measured levels of dangling bonds at Si and SiC under SiO₂, HSE06 was 0.58 eV off on average (28% of the gap). That failed our check, as it did no better between like cases than predicting no change. On Si its +1/0 levels were on average 0.31 eV too low (28%), and its 0/−1 levels 0.13 eV too high (12%). On SiC those of a C adatom over a second-layer C, which may not be the measured centre, were 2.01 eV too high (62%). Against 46 measured levels of main-group defects in bulk crystals, placed in the middle of such stacks' channels, HSE06 gave a value for 43, and was 0.13 eV off on average (7% of the gap). That missed our marks, but beat predicting no change between like cases. Against 24 measured levels of transition metals placed likewise, HSE06 was 0.18 eV off on average (13% of the gap). That passed our check. Against 9 measured levels in insulators, which are less surely assigned, HSE06 gave a value for 7, and was 0.54 eV off on average (8% of the insulator's calculated gap), mostly too low. That missed our marks, but beat predicting no change between like cases. Against 36 measured valence offsets at insulators, HSE06 was 0.73 eV off on average (36% of their size), mostly too low. That missed our marks, but beat predicting no change between like cases. HSE06's isotropic hyperfine couplings were a median of 22% from 9 measured ones. That missed our marks, but beat predicting no change between like cases."], "members": [{"member": "at a depth of 0.6 Å (O237, which was bonded to two In and one Hf)", "note": "At mid-gap HSE06 has the charge +2 when bare, and 0 with the passivant. With the passivant: In HSE06's charge +2 the stack's own anions have bonded to each other (O129–O190), which takes two holes. A level that makes such a bond may be the stack's own, and the search reaches it beside only some defects."}, {"member": "at a depth of 1.3 Å (O91, which was bonded to three In and one Hf)", "note": "At mid-gap HSE06 has the charge +2 when bare, and 0 with the passivant. Bare: In r²SCAN charge +2 lies 0.88 eV lower, by its relaxation alone, once the defect has moved to a site nearby, which isn't counted here.", "HSE06": -4.08, "HISS": -4.54, "r²SCAN": -5.26}, {"member": "at a depth of 2.4 Å (O130, which was bonded to four In)", "note": "At mid-gap HSE06 has the charge +2 when bare, and 0 with the passivant.", "HSE06": -4.41, "HISS": -4.8, "r²SCAN": -5.66}, {"member": "at a depth of 6.5 Å (O86, which was bonded to four In)", "note": "At mid-gap HSE06 has the charge +2 when bare, and 0 with the passivant. ", "HSE06": -4.96, "HISS": -5.35, "r²SCAN": -6.17}]}, {"quantity": "the level +1/0 with the passivant, in eV over the valence edge of amorphous In₂O₃", "methods_and_checks": ["Plane-wave PAW DFT, with waves that fade out about a cutoff of 510 eV and end at 561, the one k-point (¼, ¼, ¼) and 0.01 eV of Gaussian smearing. The meta-GGA r²SCAN and the screened hybrid HSE06 each relaxed all the atoms, at a fixed lattice. The learned potential PET-MAD proposed the forms. Each defect is in its lowest held charge, and a group such as OH is whole unless a note says otherwise. A layer's band edges are calculated apart, in the same functional on a k-mesh, and lined up by the potential at its inner atoms. They are the bulk material's, and lack a thin layer's confinement, though a monolayer's are those of the lone sheet. A crystal's have r²SCAN's shift from spin–orbit coupling, which nothing else has, and a glass's lie in the tails of its bands. Against 10 measured activation energies of H₂'s reaction with dangling bonds and of the H's loss, with zero-point terms, HSE06 was 0.35 eV off on average (16% of their size). That missed our marks, but beat predicting no change between like cases. The others' mean misses were: HISS 0.36 eV (17%), r²SCAN 0.39 eV (18%). At the Si and Ge of a channel, its barriers counted from H₂ in the gas were on average 0.33 eV too low (21%), and its energies to free an H atom 0.48 eV too high (18%). Some of the measured barriers count from H₂ dissolved in the oxide, which could move that first error by 0.1 eV (6%) either way. Those are all in Si, SiGe, SiC or SiO₂, and no other material's, passivant's or step's energy was checked. r²SCAN's anharmonic X–H stretches were on average 2.6% from 12 measured ones, some of them on free surfaces. That failed our check, as it did no better between like cases than predicting no change. Against 10 measured levels of dangling bonds at Si and SiC under SiO₂, HSE06 was 0.58 eV off on average (28% of the gap). That failed our check, as it did no better between like cases than predicting no change. On Si its +1/0 levels were on average 0.31 eV too low (28%), and its 0/−1 levels 0.13 eV too high (12%). On SiC those of a C adatom over a second-layer C, which may not be the measured centre, were 2.01 eV too high (62%). Against 46 measured levels of main-group defects in bulk crystals, placed in the middle of such stacks' channels, HSE06 gave a value for 43, and was 0.13 eV off on average (7% of the gap). That missed our marks, but beat predicting no change between like cases. Against 24 measured levels of transition metals placed likewise, HSE06 was 0.18 eV off on average (13% of the gap). That passed our check. Against 9 measured levels in insulators, which are less surely assigned, HSE06 gave a value for 7, and was 0.54 eV off on average (8% of the insulator's calculated gap), mostly too low. That missed our marks, but beat predicting no change between like cases. Against 36 measured valence offsets at insulators, HSE06 was 0.73 eV off on average (36% of their size), mostly too low. That missed our marks, but beat predicting no change between like cases. HSE06's isotropic hyperfine couplings were a median of 22% from 9 measured ones. That missed our marks, but beat predicting no change between like cases."], "members": [{"member": "at a depth of 0.6 Å (O237, which was bonded to two In and one Hf)", "note": "In HSE06 these two charges are never the lowest together. With the passivant: In HSE06's charge +2 the stack's own anions have bonded to each other (O129–O190), which takes two holes. A level that makes such a bond may be the stack's own, and the search reaches it beside only some defects.", "HSE06": 0.68, "HISS": 1.05, "TASK": 0.15, "r²SCAN": 0.11}, {"member": "at a depth of 6.5 Å (O86, which was bonded to four In)", "HSE06": 1.01, "HISS": 1.4, "TASK": 0.25, "r²SCAN": 0.36}], "agreement": {"margin": 0.05, "HISS against HSE06": {"on_each_member's_sign": {"agree": 2, "disagree": 0}, "on_each_pair's_order": {"agree": 1, "disagree": 0}, "mean_difference": 0.38, "mean_absolute_difference_as_percent_of_the_mean_size": 45.0, "mean_absolute_difference_in_changes_between_members_as_percent_of_their_mean_size": 6.1}, "TASK against HSE06": {"on_each_member's_sign": {"agree": 2, "disagree": 0}, "on_each_pair's_order": {"agree": 1, "disagree": 0}, "mean_difference": -0.645, "mean_absolute_difference_as_percent_of_the_mean_size": 76.3, "mean_absolute_difference_in_changes_between_members_as_percent_of_their_mean_size": 69.7}, "r²SCAN against HSE06": {"on_each_member's_sign": {"agree": 2, "disagree": 0}, "on_each_pair's_order": {"agree": 1, "disagree": 0}, "mean_difference": -0.61, "mean_absolute_difference_as_percent_of_the_mean_size": 72.2, "mean_absolute_difference_in_changes_between_members_as_percent_of_their_mean_size": 24.2}}}]}